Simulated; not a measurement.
{"formula": "CaSc3Rh4", "space_group": "R-3m", "property": "surface energy and work function", "of": {"face": "(0 0 0 1)", "terminations": ["Rh, with Sc at 0.85 Å and Rh at 1.86 Å beneath it as cut", "Ca, with Rh at 1.05 Å beneath it as cut"]}, "method": {"name": "r²SCAN on a slab", "program": "dft", "known_error": "In our r²SCAN tests, work functions were 0.2 eV too low on average and up to 0.7 (37 faces of 16 crystals), and five elements' mean surface energies within 21% of measurement; compounds' are untested."}, "notes": ["The surface stress is rough: in our test on one face of a metal, it went from 0.8 to 1.9 N/m with the mesh and the thickness.", "The cut breaks 21.9 Ca–Rh (2.85 to 2.91 Å), 16.5 Ca–Sc (3.26 Å) and 11.0 Sc–Rh (2.95 Å) bonds per nm², for the two new faces together.", "The slab's two sides differ, so its energy and stress are their means, and any pair of numbers is in the order of the terminations.", "The slab is bare and stoichiometric. A learned potential (PET-OMat) chose its cut and starting positions, from which r²SCAN relaxed it, with its middle held. A reconstruction may have been missed, and no other thickness was tried."], "structure": {"cell": {"a": 4.587, "c": 22.587}, "sites": [["Ca", "3a", 0, 0, 0], ["Sc", "3b", 0, 0, 0.5], ["Sc", "6c", 0, 0, 0.249], ["Rh", "6c", 0, 0, 0.1288], ["Rh", "6c", 0, 0, 0.3798]], "relaxed_in": "r²SCAN", "starting_structure": "a calculated one from the Alexandria database", "slab": {"atoms": 16, "thickness_A": 15.1, "surface_cell": {"a": 4.59, "b": 4.59, "gamma": 120.0}}}, "values": {"mean_surface_energy_J_per_m2": 1.34, "work_function_eV": [4.12, 2.46], "mean_tensile_surface_stress_averaged_over_directions_N_per_m": 2.4, "outer_atoms_move_out_from_slab_middle_A": [{"Rh": -0.29}, {"Ca": 0.22}]}, "ground_state": {"method": "r²SCAN", "program": "dft", "energy_above_hull_meV_per_atom": 34, "magnetic_order": "none"}, "notes_on_the_results": {"notes": ["Another cut of this face gives 1.43 J/m²."]}, "run_times": {"this_property": ["The learned potential PET-OMat, first guess at the structure, which DFT may not use (8 atoms): 14 s on 4 vCPUs (AMD EPYC).", "The learned potential PET-OMat, screening and relaxations of candidate slabs, 3 runs (at most 112 atoms): from 44 s (1 face) to 2.4 min (15 faces) on 16 vCPUs (AMD EPYC), summing to 4.1 min.", "r²SCAN relaxation in a fixed cell, 6 runs (cell with vacuum): from 10 s (16 atoms, 64 k-points, 4 steps) to 60 s (48 atoms, 24 k-points, 5 steps) on 16 vCPUs (AMD EPYC), summing to 3.3 min.", "r²SCAN single point, 3 runs: from 71 s (16 atoms, 144 k-points, cell with vacuum) to 2.7 min (8 atoms, 1,428 k-points) on 4 vCPUs (Intel Xeon), summing to 5.3 min.", "r²SCAN single point, 8 runs: from 22 s (8 atoms, 1,512 k-points) to 96 s (24 atoms, 84 k-points, cell with vacuum) on 16 vCPUs, summing to 6.1 min.", "Together these used 4.0 vCPU-hours.", "These runs were for 6 cuts of its faces together."]}}